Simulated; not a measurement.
{"formula": "V2O4F", "space_group": "Cc", "property": "effective masses", "method": {"name": "r²SCAN+U without spin–orbit coupling or phonons, as the bare bands' conductivity masses, averaged over each edge's carriers at 300 K", "program": "The DFT code and BoltzTraP2 26.3.1"}, "notes": ["A carrier's mass is the harmonic mean over directions.", "The distance to the next band is the least at one k-point, among the states within 0.1 eV of the edge.", "The masses are averaged over magnetic domains.", "The moments are held in their order, which a real crystal may have lost at 300 K. Another order, even of nearly the same energy, can halve or double a heavy mass.", "Values are capped at 50 mₑ. A heavier mass is only rough, and the interpolation's noise can make it far too light.", "These masses can depend strongly on the U, and with the same U two codes differed by a quarter in one of our tests. Real carriers in such a crystal may hop as small polarons, which are left out.", "The remaining notes are on the crystal's structure and ground state.", "r²SCAN+U can choose the wrong magnetic order, or give one to a crystal that really has none.", "A U can give moments to a compound with one d electron that really has none, as it does the metal SrVO₃, and VO₂, whose ions really pair."], "caution": "Some of these results are doubtful; see the notes after them.", "values": {"electron_mass_mₑ": 2.6, "electron_masses_by_direction_mₑ": {"along c": 0.95, "along b": 20, "normal to the bc plane": 25}, "electron_density_of_states_mass_mₑ": 6.6, "effective_density_of_conduction_states_at_300_K_per_cm3": 4.3e+20, "distance_to_the_next_conduction_band_of_its_spin_eV": 0.01, "hole_mass_mₑ": 33, "hole_masses_by_direction_mₑ": {"along b": 20, "at 8° from a": 27, "at 8° from the normal to the ab plane": "over 50"}, "hole_density_of_states_mass_mₑ": 16, "effective_density_of_valence_states_at_300_K_per_cm3": 1.6e+21, "distance_to_the_next_valence_band_of_its_spin_eV": 0.02}, "structure": {"cell": {"a": 6.966, "b": 8.7, "c": 7.202, "beta": 114.46}, "sites": [["V", "4a", 0, 0.0245, 0], ["V", "4a", 0.004, 0.3373, 0.728], ["O", "4a", 0.0051, 0.0544, 0.2252], ["O", "4a", 0.2085, 0.4473, 0.8687], ["O", "4a", 0.3005, 0.0581, 0.0699], ["O", "4a", 0.4285, 0.2789, 0.3713], ["F", "4a", 0.0853, 0.2072, 0.5765]], "relaxed_in": "r²SCAN+U (U = 1 eV on V)", "starting_structure": "a calculated one from the Alexandria database"}, "ground_state": {"method": "r²SCAN+U", "program": "dft", "energy_above_hull_meV_per_atom": 61, "magnetic_order": "antiferromagnetic"}, "notes_on_the_results": {"notes": ["Holes: 20.0 mₑ along b, 26.6 at 8° from a and 240 at 8° from the normal to the ab plane, with a harmonic mean of 32.7. Their density-of-states mass, with all bands and valleys, is 15.9 mₑ. At the edge's own wavevector, the next band of its spin lies 0.07 eV lower. Among the states within 0.1 eV of the edge, that vertical distance falls to about 0.02 eV.", "The gap of these bands, 1.36 eV, is well under HSE06's, 2.78, but HSE06 can overstate the gaps of such compounds, so either may be the nearer.", "The magnetic cell is twice as large as the crystal's primitive cell. That folds the bands, so the next band can be the same one, brought from another wavevector."], "on_the_method": {"known_error": "We have no test on magnets or on bands as narrow as its holes', whose masses depend strongly on the functional and the U, and whose real carriers often hop as small polarons."}}, "run_times": {"this_property": ["r²SCAN+U single point with band energies, 6 runs (28 atoms, 120 k-points, spin-polarised): from 37 s (bands at 2 k-points) to 3.3 min (bands at 320 k-points) on 16 vCPUs (AMD EPYC), summing to 14 min.", "BoltzTraP2, band interpolation and Boltzmann transport (28 atoms, 12 bands, 593 irreducible k-points): 9 s on 4 vCPUs (AMD EPYC).", "Together these used 3.8 vCPU-hours."]}}